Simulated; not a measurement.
{"formula": "C11H14BCoF4", "space_group": "Cc", "property": "band gap", "method": {"name": "HSE06, without phonons or spin–orbit coupling, but for the values that name the coupling", "program": "dft", "known_error": "In our tests on crystals of molecules or rare-gas atoms, HSE06's gap was 2 to 4.6 eV narrower than our G₀W₀'s and 3.8 narrower than one measured band gap, though 0.3 above one edge of absorption."}, "notes": ["If this gap lies between the filled and the empty d levels of Co, HSE06 may overstate it, since in pyrite it sets such levels over 1 eV farther apart than GW does (Zhang and Jiang, 2021, Front. Chem. 9, 747972).", "Coordinates of k are in the reciprocal axes of the conventional cell."], "values": {"band_gap_eV": 4.07, "gap_type": "indirect", "valence_top_at": "Γ", "conduction_bottom_at": "zone-boundary point k = (1, 0, 0)", "least_direct_gap_eV": 4.15, "least_direct_gap_at": "zone-boundary point k = (1, 0, 0)", "band_gap_with_spin_orbit_eV": 4.06}, "structure": {"cell": {"a": 11.071, "b": 10.397, "c": 9.421, "beta": 91.45}, "sites": [["Co", "4a", -0.0003, 0.2491, 0.0054], ["B", "4a", 0.0513, 0.3208, 0.5092], ["C", "4a", 0.1286, 0.11, 0.017], ["C", "4a", 0.1343, 0.1885, 0.1402], ["C", "4a", 0.1468, 0.1918, 0.8967], ["C", "4a", 0.1559, 0.3182, 0.0961], ["C", "4a", 0.165, 0.3194, 0.9463], ["C", "4a", 0.3649, 0.3622, 0.4039], ["C", "4a", 0.3741, 0.2283, 0.6627], ["C", "4a", 0.3738, 0.237, 0.3471], ["C", "4a", 0.377, 0.1213, 0.4275], ["C", "4a", 0.3849, 0.1174, 0.5781], ["C", "4a", 0.3965, 0.4738, 0.3112], ["H", "4a", 0.1107, 0.0079, 0.0138], ["H", "4a", 0.1202, 0.1587, 0.2484], ["H", "4a", 0.1432, 0.1632, 0.7864], ["H", "4a", 0.1567, 0.4011, 0.1646], ["H", "4a", 0.1729, 0.4039, 0.881], ["H", "4a", 0.3001, 0.3843, 0.4839], ["H", "4a", 0.3009, 0.2954, 0.646], ["H", "4a", 0.3154, 0.4928, 0.7533], ["H", "4a", 0.4018, 0.2271, 0.2379], ["H", "4a", 0.4078, 0.221, 0.7713], ["H", "4a", 0.3996, 0.0334, 0.3721], ["H", "4a", 0.4221, 0.0293, 0.6231], ["H", "4a", 0.4304, 0.4447, 0.8735], ["H", "4a", 0.4627, 0.448, 0.2321], ["F", "4a", 0.0807, 0.3914, 0.3883], ["F", "4a", 0.0982, 0.1958, 0.4998], ["F", "4a", 0.1009, 0.3813, 0.6308], ["F", "4a", 0.4253, 0.1852, 0.0185]], "relaxed_in": "r²SCAN+rVV10", "starting_structure": "a measured one from the Crystallography Open Database"}, "ground_state": {"method": "r²SCAN+rVV10", "program": "dft", "energy_above_hull_meV_per_atom": 112, "band_gap_eV": 2.73, "magnetic_order": "none"}, "notes_on_the_results": {"notes": ["The gap with spin–orbit coupling is HSE06's, less the 0.01 eV that the coupling takes from the gap in r²SCAN on this structure.", "The remaining notes are on the crystal's structure and ground state.", "Its volume ends 8% smaller than in the measured structure from which it began. The calculation leaves out thermal and zero-point expansion."]}, "run_times": {"this_property": ["HSE06 single point with band energies (62 atoms, 18 k-points, bands at 5 k-points): 48 s on 16 vCPUs (AMD EPYC).", "r²SCAN single point, 2 runs (62 atoms): 7 s (18 k-points) and 24 s (75 k-points) on 16 vCPUs (AMD EPYC).", "r²SCAN single point with band energies, 2 runs (62 atoms, 18 k-points): 15 s (bands at 19 k-points) and 18 s (bands at 52 k-points) on 16 vCPUs (AMD EPYC).", "r²SCAN+SOC single point with band energies (62 atoms, 18 k-points, with a search for the band edges over many further k-points): 86 s on 16 vCPUs (AMD EPYC).", "Together these used 53 vCPU-minutes.", "Of these, the runs added for a study of the band edges with spin–orbit coupling (methods run: r²SCAN, r²SCAN+SOC) used 40 vCPU-minutes.", "A calculation may also rest on runs that weren't added for it."]}}